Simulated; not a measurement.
{"formula": "Cs2CrSe2S", "space_group": "C2/c", "property": "magnetic ground state among collinear orders", "method": {"name": "r²SCAN+rVV10", "program": "dft", "known_error": "On insulators without a U in our tests, it told rightly whether a magnet has a net moment or is an antiferromagnet in 124 of 135, missed measured ordered moments by 0.4 μB on average, and gave an order to 9 of 22 that really have none. Its competing phases and elements may have used any of our builds. Put on one zero, their energies agreed within 0.13 meV per atom in nine of ten, but about one magnetic run in fifty ended in another state."}, "notes": ["The moments are spins alone, and a site's is that within a sphere whose radius is about 0.4 of its atom's shortest bond.", "Without a U, the gap in r²SCAN+rVV10 of a compound with moments on an open d shell can be several times too narrow."], "caution": "Some of these results are doubtful; see the notes after them.", "values": {"magnetic_order": "ferromagnetic", "kind_of_order_is_decided_in_this_method": true, "net_moment_μB_per_formula_unit": 2.0, "magnetisation_T": 0.12, "site_moments_μB": {"Cr": 2.07, "Se": -0.1, "S": -0.07}, "list_of_orders": [{"order": "parallel spins", "energy_meV_per_magnetic_atom": 0}, {"order": "spins opposed in none of the Cr–Cr pairs at 3.69 Å and all at 7.59 Å", "energy_meV_per_magnetic_atom": 1.1}, {"order": "spins opposed in none of the Cr–Cr pairs at 3.69 Å and half at 7.59 Å", "energy_meV_per_magnetic_atom": 2.9}, {"order": "spins opposed in 1/4 of the Cr–Cr pairs at 3.69 Å and half at 7.59 Å", "energy_meV_per_magnetic_atom": 14.2}, {"order": "spins opposed in all of the Cr–Cr pairs at 3.69 Å and half at 7.59 Å", "energy_meV_per_magnetic_atom": 42}]}, "structure": {"cell": {"a": 12.772, "b": 8.946, "c": 6.853, "beta": 95.83}, "sites": [["Cs", "8f", 0.1519, 0.149, 0.1966], ["Cr", "4e", 0, 0.577, 0.25], ["Se", "8f", 0.1239, 0.4643, 0.4876], ["S", "4e", 0, 0.8204, 0.25]], "relaxed_in": "r²SCAN+rVV10", "starting_structure": "a calculated one, made by putting other elements into a structure from the Materials Project or the Crystallography Open Database and relaxing it with the learned potential PET-OMat"}, "ground_state": {"method": "r²SCAN+rVV10", "program": "dft", "energy_above_hull_meV_per_atom": 74}, "notes_on_the_results": {"notes": ["By their coarse meshes of k-points, the list's energies can be several meV off.", "This is the lowest state found from 16 collinear starts. The list's distances and energies, per Cr, are from rougher runs with fewer k-points, on the structure relaxed from parallel spins. With the full k-points, and relaxed only where that promised a gain, the best other state lies 1.1 meV per Cr higher. The list leaves out further states, from +25 up."]}}